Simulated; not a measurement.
{"formula": "RaUO3", "space_group": "Imma", "property": "orbital make-up of the electronic states", "method": {"name": "r²SCAN+U (U = 1 eV on uranium), with Löwdin's projections of the states", "program": "dft", "known_error": "We haven't tested it with a U on an f shell, and without a U another choice of orbitals often changes a share by 10 to 60% of itself, and typically moves a centre by 0.1 eV, or by 0.3 for an early metal's d and 0.7 for a metal's p."}, "notes": ["The DFT code projects the states on free atoms' orbitals, made orthogonal by Löwdin's method, and our own script averages over energy, so counts and shares are approximate.", "A shell's centre is the mean energy of the middle 80% of its filled states, over all its element's atoms, and its marks are the means around their 10% and 90% points. Its count includes its share of the bonds, so a formally empty shell has one too.", "What a shell has below the lowest energy that is counted, as in the 2s bands of N, O and F, is left out, so its count can be short.", "Energies are from the valence-band top, and states are counted down to −12 eV. A shell may have gaps between its marks, so its centre is a mean and needn't be a level. Weight in a distant band can pull a mark far out, and the centre too.", "The U lowers the filled states of the shell that it acts on and raises the empty ones, so these figures depend on its size.", "In reality the 5f states of U are much changed by spin–orbit coupling and by correlation, which are left out, so their figures are only a rough guide.", "The shares of the highest filled and the lowest empty state are means over any states that are degenerate with them. Those within 0.3 eV can differ, since a flatter band nearby can outweigh that state.", "The rest of the states lies in shells that aren't named, such as most elements' outer s, or in no orbital, as between the atoms. Most metals' empty p shells aren't projected on, so their neighbours' counts and shares take in part of that weight.", "The empty d shell of Ra is projected on for the shares, and not for the counts.", "The d shells of Ra and U are wide enough to take in part of the neighbours' states, so their weight in the filled states can be too high.", "The remaining notes are on the crystal's structure and ground state.", "Nearly all the compounds of Ra from which the hull is built are copies of like elements' compounds, so a missing competing phase is likelier than usual.", "The ground state's moments on uranium are the spins alone, without the orbital moments that spin–orbit coupling brings. The real moments on uranium, and their order, may be quite different, or they may vanish.", "In our tests on UO₂, CeO₂ and CeF₃, the gap in r²SCAN+U was about 1 to 3 eV too narrow (against the measured gaps in Chen and Kaltsoyannis, J. Phys. Chem. C 126, 11426, 2022; Lukens et al., Chemical Science, 2023; and Itoh et al., Journal of Luminescence, 2009).", "With spin–orbit coupling a gap in r²SCAN+U is usually too narrow, so it needn't be nearer the real one than the gap without.", "r²SCAN+U can choose the wrong magnetic order, or give one to a crystal that really has none."], "caution": "The crystal's structure or ground state is in some doubt; see the notes after the results.", "values": {"filled_shells": {"U 6d": {"electrons_per_atom": 1.5, "centre_eV": -4.93, "lower_mark_eV": -5.7, "upper_mark_eV": -4.0}, "U 5f": {"electrons_per_atom": 2.8, "centre_eV": -1.32, "lower_mark_eV": -4.3, "upper_mark_eV": 0.0}, "O 2p": {"electrons_per_atom": 4.9, "centre_eV": -4.14, "lower_mark_eV": -5.4, "upper_mark_eV": -3.2}}, "shares_within_0.3_eV_of_the_valence_band_top_percent": {"U 5f": 90, "O 2p": 7, "U 6d": 1, "Ra 6d": 1, "the rest": 1}, "shares_within_0.3_eV_of_the_conduction_band_bottom_percent": {"U 5f": 86, "Ra 6d": 5, "O 2p": 4, "U 6d": 2, "the rest": 3}, "shares_of_the_highest_filled_state_percent": {"U 5f": 90, "O 2p": 9, "Ra 6d": 1, "the rest": 1}, "shares_of_the_lowest_empty_state_percent": {"U 5f": 86, "Ra 6d": 11, "O 2p": 1, "the rest": 2}}, "structure": {"cell": {"a": 6.305, "b": 8.909, "c": 6.392}, "sites": [["Ra", "4e", 0, 0.25, 0.4934], ["U", "4a", 0, 0, 0], ["O", "4e", 0, 0.25, 0.938], ["O", "8g", 0.25, 0.0371, 0.25]], "relaxed_in": "r²SCAN+U (U = 1 eV on uranium)", "starting_structure": "a guess, made by putting other elements into another crystal's structure, with its cell estimated from like compounds, by learned potentials and a fit to DFT's volumes"}, "ground_state": {"method": "r²SCAN+U", "program": "dft", "energy_above_hull_meV_per_atom": 0, "magnetic_order": "antiferromagnetic"}, "notes_on_the_results": {"notes": ["The remaining notes are on the crystal's structure and ground state.", "The crystal's relaxation began in space group Pnma with 20 atoms in the primitive cell, and ended within 0.03 Å of the higher symmetry of space group Imma.", "The electrons with a U may settle in several states, and this is the lowest that a search found in this cell."]}, "run_times": {"this_property": ["r²SCAN+U single point with density of states, 2 runs (20 atoms, 48 k-points, 567-point k-mesh for the density of states, spin-polarised): 2.1 to 3.2 min each on 16 vCPUs (Intel Xeon).", "Of these, the runs added for the analysis of the shells (methods run: r²SCAN+U) used 33 vCPU-minutes.", "Of these, the runs added for the analysis of the band edges (methods run: r²SCAN+U) used 52 vCPU-minutes.", "A calculation may also rest on runs that weren't added for it."]}}